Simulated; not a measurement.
{"formula": "SnO", "space_group": "P4/nmm", "property": "point defect", "of": {"defect": "S on O's site"}, "method": {"name": "HSE06 supercell at one k-point, with the atoms relaxed from where r²SCAN+rVV10 left them after a search in PBEsol, and corrected for its size, with r²SCAN+rVV10's changes of energy in a larger supercell of 100 atoms", "program": "VASP 6.6.1, with our DFT code for the band gap and the permittivities, and pydefect 0.10.1 for the correction", "known_error": "This sort of defect wasn't checked systematically, but donors' levels deeper than 0.1 eV were 0.3 eV from measured ones on average, and anion vacancies' 0.5 eV; those tests had no larger supercell, no relaxation in the hybrid and no host whose gap r²SCAN closes."}, "notes": ["An electron that might trap itself beside it wasn't sought. Only the nearest neighbours are listed, so longer bonds may be left out.", "The values leave out spin–orbit coupling."], "caution": "Some of these results are doubtful; see the notes after them.", "values": {"host_band_gap_eV": 0.31, "stable_charges": [0], "transition_levels": []}, "structure": {"origin_choice": 2, "cell": {"a": 3.794, "c": 4.767}, "sites": [["Sn", "2c", 0.25, 0.25, 0.2403], ["O", "2a", 0.75, 0.25, 0]], "relaxed_in": "r²SCAN+rVV10", "starting_structure": "a measured one from the Crystallography Open Database"}, "ground_state": {"method": "r²SCAN+rVV10", "program": "our DFT code", "energy_above_hull_meV_per_atom": 39, "magnetic_order": "none"}, "notes_on_the_results": {"notes": ["Charges from +2 to −2 were calculated, in a supercell of 48 atoms whose images lie 9.7 Å apart. There, at one mean-value k-point, away from Γ, VASP relaxed 14 defect structures with PBEsol, and then, with r²SCAN+rVV10, the best at each charge that the defect held. A relaxation stops, often at its first step in the second functional, once it is predicted to gain under 4 meV more in the first or 8 meV in the second, and that gain is counted. One that runs out of steps may have up to 50 meV left. The size correction (after Kumagai and Oba) uses a static permittivity of 12 to 22 by axis, from our DFT code's perturbation theory with r²SCAN. That functional gives this crystal next to no gap, so the permittivity is a rough one, from a coarse k-mesh that avoids the points of high symmetry.", "VASP then relaxed the perfect cell and two of the defect's structures in HSE06, on the same lattice but without dispersion forces. The perfect cell's atoms moved by up to 0.01 Å, which gained 0.02 eV, and the defect's structures were given the same moves beforehand. The valence-band top is the perfect cell's highest level, moved by r²SCAN's step from its k-point to the true top. The gap of 0.31 eV is HSE06's by our DFT code on r²SCAN's structure, plus the 0.04 eV by which relaxing widened it at the cell's k-point.", "With r²SCAN+rVV10, VASP also relaxed the states that are stable or nearly so in a larger supercell, of 100 atoms whose images lie 12.3 Å apart, and corrected them likewise. That changed their energies by −0.02 eV at 0. HSE06 wasn't run in that cell, and its energies at those charges are given the same changes.", "The defect is neutral at every Fermi level, with no level found in the gap. No positive state was found to be stable in the gap. No negative state was found to be stable in the gap.", "Counting from the valence-band top, the study from r²SCAN+rVV10's energies, in HSE06's gap of 0.27 eV on r²SCAN's structure, has no level in the gap.", "At a charge of 0, it has 4 Sn at 2.50 to 2.53 Å and 4 O at 2.83 to 2.88 Å, where O had 4 Sn at 2.21 Å and 4 O at 2.68 Å, and lies 0.4 Å off the site.", "The defect's own relaxation in HSE06 gained 0.02 eV at 0 and 0.02 eV at −2.", "In r²SCAN+rVV10 the crystal's bands meet or nearly do, so its step to the valence-band top is rough.", "The remaining notes are on the crystal's structure and ground state.", "Only estimates put some other structures of this formula higher, so one may still be lower. They rest partly on a stored DFT result in our DFT code's r²SCAN+rVV10, and partly on structures that a learned potential relaxed, and DFT didn't.", "The ground state's bands, in r²SCAN+rVV10, touch or overlap only slightly, and that functional can close a real gap."]}, "run_times": {"this_property": ["Our DFT code, r²SCAN single point, 2 runs (4 atoms): 3 s (150 k-points) and 3 s (588 k-points) on 4 vCPUs (AMD EPYC).", "Our DFT code, r²SCAN single point with band energies, 3 runs (4 atoms): from 3 s (320 k-points, bands at 12 k-points) to 4 s (320 k-points, bands at 175 k-points) on 4 vCPUs (AMD EPYC), summing to 10 s.", "Our DFT code, r²SCAN single point with band energies (4 atoms, 320 k-points, bands at 899 k-points): 4 s on 16 vCPUs (AMD EPYC).", "Our DFT code, HSE06 single point with band energies (4 atoms, 216 k-points, bands at 1 k-point): 10 s on 16 vCPUs (AMD EPYC).", "Our DFT code, r²SCAN DFPT permittivity and Born charges with their ground state (4 atoms, 108 k-points): 29 s on 4 vCPUs (AMD EPYC).", "Our DFT code, r²SCAN DFPT Γ-point phonons with their ground state (4 atoms, 108 k-points): 23 s on 4 vCPUs (AMD EPYC).", "pydefect, finite-size charge corrections, 15 runs: 2 s each on 4 vCPUs (AMD EPYC), summing to 30 s.", "Its runs, timed or not, include those on the perfect crystal, and the semilocal search for the defect's structures."]}}